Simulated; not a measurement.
{"material": "amorphous Hf₄₆La₂₃Ti₂₂Si₉ oxide", "family": "amorphous high-κ oxides", "design": {"base": "Hf", "second": "Ti", "second_percent": 22, "third": "Si", "third_percent": 9, "fourth": "La", "fourth_percent": 23, "nitrogen": 0}, "nominal_atomic_percent": {"Hf": 15.94, "La": 7.97, "O": 65.34, "Si": 3.12, "Ti": 7.63}, "method": "One cell of this glass, which learned potentials quenched from the melt and DFT then relaxed. One cell's values scatter about the glass's. Springs kept the hot anions from pairing. So fast a quench leaves more disorder than a real glass has, and the composition may really crystallise or unmix. VASP then calculated the cells in r²SCAN+rVV10 at one k-point, without spin. A cell counts as relaxed if no force is over 0.15 eV/Å. A learned potential proposes how the ions follow a strain or a field, and directions in which it slides are pinned. That can leave one cell's modulus a fifth too high. The moduli are Voigt's averages, an upper bound. Neighbours are counted within 1.32 times the cation's usual distance to its three nearest anions, and their means are over the cations. The mean bond length averages each kind of bond's median. The formation energy is from the elements' crystals and molecules, whose runs had their own cutoff and k-meshes, with no correction. The electrons' responses are plain r²SCAN's. The spectrum is of independent electrons on a finer mesh, with the empty bands raised by HSE06's shift. Tauc's line is fitted where α is 30,000 to 200,000 per cm, and no gap is given where it ends well below the cells' lowest transitions. The index is at 633 nm, from ε∞ in a finite field, with that spectrum's dispersion.", "check_against_measurements": {"summary": "Against measurements on dense films and bulk glasses of oxides and oxynitrides, this method's mean error, and its root-mean-square error in a change, were: density 1% low and 5% (45 cases); Young's modulus 18% low and 21% (29 cases); index 1% high and 3% (34 cases); dielectric constant κ 3% low and 37% (76 cases); Tauc gap 13% low and 23% (31 cases, and 1 with no value). Over amorphous materials of all sorts, they were 1% high and 2% for 50 bond lengths, and 1% high and 13% for 53 coordination numbers. No formation energy or thermal conductivity was compared.", "properties": {"density": {"bar": "met", "least_change_taken_as_resolved": "12%"}, "Young's modulus": {"bar": "missed, with an error in a change of 21% (23% among films), against a bar of 11% and 64% for predicting no change", "least_change_taken_as_resolved": "26%"}, "refractive index": {"bar": "missed, with an error in a change of 4.1% among films, against a bar of 3.5% and 19% for predicting no change", "least_change_taken_as_resolved": "7%"}, "dielectric constant κ": {"bar": "missed, with an error in a change of 37% (45% among films), against a bar of 15% and 90% for predicting no change", "least_change_taken_as_resolved": "57%"}, "Tauc gap": {"bar": "missed, with an error in a change of 23%, against a bar of 9% and 39% for predicting no change", "least_change_taken_as_resolved": "26%"}, "mean bond length": {"bar": "missed, with an error in a change of 2.7% among films, against a bar of 2% and 22% for predicting no change", "least_change_taken_as_resolved": "4%"}, "mean coordination number": {"bar": "missed, with an error in a change of 13% (15% among films), against a bar of 10% and 69% for predicting no change", "least_change_taken_as_resolved": "17%"}}}, "atoms_in_the_cell": {"Hf": 16, "La": 8, "O": 66, "Si": 3, "Ti": 8}, "density_g_per_cm3": 6.942, "youngs_modulus_gpa": 118.631, "mean_coordination": 6.286, "mean_bond_length_angstrom": 2.178, "formation_energy_ev_per_atom": -3.604, "static_dielectric_constant": 20.916, "refractive_index": 2.089, "tauc_gap_ev": 4.594, "bulk_modulus_gpa": 103.559, "shear_modulus_gpa": 45.311, "electronic_dielectric_constant": 4.216, "hse06_gap_between_levels_at_gamma_ev": 4.254, "failures": [], "structure_from_the_learned_potential": {"cubic_cell_side_angstrom": 10.956, "positions_angstrom": {"Hf": [[4.206, 0.252, 1.543], [6.567, 8.065, 7.632], [4.367, 0.284, 8.981], [6.909, 4.447, 4.107], [0.333, 0.734, 9.044], [8.038, 10.894, 7.033], [0.441, 9.767, 6.216], [7.167, 9.151, 2.158], [8.344, 7.912, 4.794], [1.141, 6.457, 4.949], [7.436, 10.583, 10.081], [6.003, 2.413, 6.751], [10.817, 4.121, 10.638], [3.752, 3.814, 3.719], [2.835, 2.941, 0.04], [4.893, 4.678, 9.026]], "La": [[6.131, 3.223, 0.733], [10.916, 7.743, 9.725], [2.401, 2.585, 7.065], [8.995, 5.917, 1.873], [4.215, 8.02, 10.904], [4.083, 8.76, 4.191], [10.018, 2.438, 5.586], [9.509, 1.295, 1.797]], "O": [[6.448, 0.627, 8.398], [3.176, 3.463, 9.022], [8.794, 6.767, 10.25], [5.525, 10.317, 10.636], [4.359, 1.374, 7.246], [7.219, 4.253, 6.121], [2.601, 2.488, 4.558], [2.95, 6.762, 1.399], [0.234, 6.86, 6.858], [0.601, 8.513, 1.213], [8.332, 5.909, 4.264], [3.958, 3.036, 1.995], [6.963, 4.696, 2.198], [2.238, 5.197, 3.631], [2.35, 0.558, 8.77], [6.504, 5.869, 7.835], [0.653, 4.514, 6.115], [6.317, 3.187, 8.744], [0.484, 10.387, 2.874], [5.061, 5.404, 4.472], [5.871, 1.194, 2.251], [3.372, 10.849, 3.431], [2.905, 6.365, 5.971], [6.313, 7.811, 9.653], [9.213, 3.507, 9.52], [9.713, 0.053, 5.986], [1.58, 4.168, 1.067], [9.339, 4.847, 7.293], [0.075, 6.424, 3.143], [0.082, 1.925, 3.487], [0.898, 2.446, 10.239], [5.092, 9.364, 2.063], [2.259, 8.017, 9.209], [6.582, 0.728, 5.62], [2.148, 1.092, 1.578], [6.999, 7.381, 1.08], [0.202, 2.01, 7.532], [4.258, 4.455, 10.909], [8.108, 2.103, 7.077], [1.792, 8.1, 3.876], [4.571, 4.084, 6.86], [2.942, 9.902, 0.418], [7.388, 9.23, 6.08], [7.901, 10.853, 3.249], [4.27, 1.495, 10.735], [7.646, 1.594, 10.78], [0.015, 10.948, 0.025], [6.534, 5.32, 10.389], [9.094, 0.647, 8.919], [7.935, 9.372, 8.497], [0.099, 6.038, 0.513], [4.545, 9.262, 8.308], [1.353, 0.399, 5.409], [5.539, 2.846, 4.545], [9.615, 3.625, 1.211], [5.089, 7.713, 6.242], [0.127, 9.798, 8.172], [10.421, 8.45, 4.977], [8.069, 2.607, 3.787], [8.36, 9.994, 0.734], [8.176, 6.997, 6.661], [6.627, 8.185, 3.836], [4.097, 6.38, 8.284], [0.395, 5.259, 8.9], [2.343, 8.96, 6.404], [9.094, 8.276, 2.824]], "Si": [[10.909, 5.341, 7.358], [7.209, 6.774, 10.518], [7.863, 5.434, 7.013]], "Ti": [[1.71, 1.029, 3.732], [0.09, 8.53, 2.982], [3.221, 8.052, 7.716], [1.543, 5.839, 1.849], [6.812, 1.241, 3.854], [1.296, 10.36, 1.104], [4.579, 5.875, 6.27], [8.076, 2.313, 9.031]]}}, "structure_relaxed_by_dft": {"cubic_cell_side_angstrom": 10.951, "positions_angstrom": {"Hf": [[4.22, 0.239, 1.529], [6.573, 8.061, 7.627], [4.365, 0.277, 8.972], [6.919, 4.446, 4.104], [0.321, 0.736, 9.052], [8.041, 10.89, 7.039], [0.438, 9.775, 6.218], [7.176, 9.136, 2.164], [8.358, 7.911, 4.8], [1.153, 6.429, 4.937], [7.42, 10.578, 10.074], [5.994, 2.414, 6.733], [10.811, 4.136, 10.625], [3.768, 3.805, 3.708], [2.817, 2.919, 0.034], [4.863, 4.666, 9.005]], "La": [[6.112, 3.232, 0.711], [10.906, 7.769, 9.748], [2.396, 2.54, 7.038], [8.988, 5.915, 1.875], [4.223, 8.004, 10.897], [4.081, 8.726, 4.171], [10.021, 2.453, 5.589], [9.496, 1.313, 1.792]], "O": [[6.45, 0.609, 8.402], [3.164, 3.431, 9.004], [8.785, 6.731, 10.228], [5.506, 10.305, 10.642], [4.37, 1.355, 7.237], [7.209, 4.251, 6.124], [2.612, 2.487, 4.542], [2.94, 6.788, 1.417], [0.237, 6.856, 6.833], [0.569, 8.524, 1.203], [8.341, 5.899, 4.262], [3.961, 3.025, 1.985], [6.948, 4.688, 2.196], [2.243, 5.184, 3.621], [2.345, 0.549, 8.781], [6.502, 5.864, 7.846], [0.676, 4.497, 6.122], [6.303, 3.177, 8.737], [0.518, 10.383, 2.884], [5.064, 5.404, 4.458], [5.872, 1.188, 2.255], [3.358, 10.827, 3.415], [2.919, 6.396, 5.937], [6.324, 7.818, 9.646], [9.189, 3.541, 9.52], [9.716, 0.073, 5.988], [1.584, 4.182, 1.045], [9.346, 4.839, 7.271], [0.078, 6.422, 3.142], [0.084, 1.916, 3.488], [0.87, 2.442, 10.246], [5.104, 9.349, 2.059], [2.254, 8.02, 9.226], [6.586, 0.724, 5.619], [2.155, 1.102, 1.559], [7.006, 7.371, 1.081], [0.194, 2.022, 7.549], [4.22, 4.448, 10.891], [8.097, 2.103, 7.078], [1.78, 8.096, 3.879], [4.569, 4.089, 6.849], [2.939, 9.875, 0.433], [7.408, 9.222, 6.085], [7.902, 10.839, 3.262], [4.274, 1.488, 10.728], [7.641, 1.598, 10.775], [0.01, 0.0, 0.035], [6.477, 5.328, 10.388], [9.088, 0.653, 8.924], [7.947, 9.369, 8.498], [0.094, 6.042, 0.521], [4.543, 9.251, 8.305], [1.366, 0.427, 5.432], [5.536, 2.847, 4.549], [9.607, 3.629, 1.208], [5.109, 7.707, 6.23], [0.12, 9.795, 8.173], [10.407, 8.476, 4.974], [8.071, 2.611, 3.799], [8.353, 9.996, 0.736], [8.166, 6.984, 6.653], [6.627, 8.179, 3.844], [4.083, 6.384, 8.272], [0.396, 5.27, 8.901], [2.331, 8.96, 6.406], [9.089, 8.27, 2.82]], "Si": [[10.913, 5.341, 7.354], [7.199, 6.76, 10.508], [7.86, 5.422, 7.025]], "Ti": [[1.717, 1.023, 3.741], [0.092, 8.529, 2.982], [3.207, 8.052, 7.722], [1.542, 5.838, 1.846], [6.819, 1.235, 3.854], [1.3, 10.365, 1.111], [4.587, 5.881, 6.244], [8.072, 2.326, 9.028]]}}, "run_times": ["melt and quench on the learned potential PET-MAD-S 1.6 (with VASP's single points, to correct its pressure), 6 runs (98 to 101 atoms): 4,078 to 7,613 s each on 4 vCPUs (Intel Xeon).", "r²SCAN+rVV10 relaxation in VASP, 6 runs (98 to 101 atoms): 427 to 2,253 s each on 16 vCPUs (AMD EPYC, Intel Xeon).", "r²SCAN response to a field in VASP, 4 runs (98 to 101 atoms): 2,271 to 4,184 s each on 16 vCPUs (AMD EPYC).", "r²SCAN+rVV10 force constants in VASP, 4 runs (98 to 101 atoms): 829 to 1,190 s each on 16 vCPUs (AMD EPYC, Intel Xeon).", "r²SCAN+rVV10 elastic constants in VASP, 5 runs (98 to 101 atoms): 1,221 to 2,006 s each on 16 vCPUs (AMD EPYC).", "HSE06 levels in VASP, 4 runs (98 to 101 atoms): 252 to 451 s each on 16 vCPUs (AMD EPYC, Intel Xeon).", "r²SCAN optical spectrum in VASP, 4 runs (98 to 101 atoms): 776 to 1,208 s each on 16 vCPUs (AMD EPYC, Intel Xeon).", "r²SCAN response to a field in VASP (again, by damped steps, as the Born charges had missed their sum rule) (101 atoms): 4,180 s on 16 vCPUs (AMD EPYC).", "r²SCAN+rVV10 elastic constants in VASP, with no result: 1,713 s on 16 vCPUs (AMD EPYC)."]}